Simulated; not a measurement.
{"formula": "Ta4W3Ir", "space_group": "Pmmm", "property": "electric field gradients and quadrupole couplings", "method": {"name": "r²SCAN", "program": "dft", "known_error": "These runs use's own PAW data, which differ from the ground state's."}, "notes": ["The gradients are for atoms at rest. Vzz is the tensor's principal value of largest size. A coupling is the size of eQVzz/h, for the isotope's tabulated quadrupole moment Q (Stone, IAEA, INDC(NDS)-0833, 2021). A site's number counts its element's sites in the structure's order.", "Spin–orbit coupling is left out, which can move the gradients at and beside Ta, W and Ir. In our tests it moved some heavy elements' by next to nothing, and Bi's in Bi₂Se₃ by over half.", "We haven't compared a gradient at W1 and W2 with measurement, so the known error doesn't cover it."], "values": {"sites": {"Ta1": {"Vzz_1e21_V_per_m2": -4.33, "asymmetry": 0.38, "isotope": "181Ta", "quadrupole_coupling_size_MHz": 332, "highest_NQR_line_MHz": 70.1}, "Ta2": {"Vzz_1e21_V_per_m2": 10.8, "asymmetry": 0.67, "isotope": "181Ta", "quadrupole_coupling_size_MHz": 826, "highest_NQR_line_MHz": 169}, "Ta3": {"Vzz_1e21_V_per_m2": 3.42, "asymmetry": 0.71, "isotope": "181Ta", "quadrupole_coupling_size_MHz": 262, "highest_NQR_line_MHz": 53.2}, "W1": {"Vzz_1e21_V_per_m2": 1.88, "asymmetry": 0.09}, "W2": {"Vzz_1e21_V_per_m2": -11.0, "asymmetry": 0.29}, "Ir": {"Vzz_1e21_V_per_m2": 24.0, "asymmetry": 0.11, "Vzz_axis": "along a", "isotope": "191Ir", "quadrupole_coupling_size_MHz": 473, "highest_NQR_line_MHz": 237}}}, "structure": {"cell": {"a": 3.239, "b": 4.54, "c": 9.04}, "sites": [["Ta", "1a", 0, 0, 0], ["Ta", "1c", 0, 0, 0.5], ["Ta", "2r", 0, 0.5, 0.25], ["W", "1f", 0.5, 0.5, 0], ["W", "2s", 0.5, 0, 0.2543], ["Ir", "1h", 0.5, 0.5, 0.5]], "relaxed_in": "r²SCAN", "starting_structure": "a calculated one from the Alexandria database"}, "ground_state": {"method": "r²SCAN", "program": "dft", "energy_above_hull_meV_per_atom": 49, "magnetic_order": "none"}, "notes_on_the_results": {"notes": ["By Löwdin's projections in the DFT code, Ir's d orbitals hold 7.86 electrons, and dxy + dx²−y² − (dxz + dyz)/2 − dz² is −0.07, with z along the axis of Vzz. These counts move charge from anions to cations, so they compare only between sites with like neighbours, and to about 0.03 electron. A positive imbalance makes Vzz more positive, but uneven p orbitals, which aren't counted, often outweigh it.", "The gradient at Ir is less sure than the known error says.", "At Ta1, Ta2, Ta3, W1 and W2, a coarser mesh of k-points may change the gradient by up to a quarter, or by 0.04 × 10²¹ V/m² where it is small."]}, "run_times": {"this_property": ["r²SCAN single point with electric field gradients (8 atoms, 2,964 k-points): 3.3 min on 4 vCPUs (Intel Xeon).", "r²SCAN single point with electric field gradients on a coarser k-mesh as a check (8 atoms, 1,400 k-points): 87 s on 4 vCPUs (Intel Xeon).", "r²SCAN single point (8 atoms, 640 k-points): 26 s on 4 vCPUs (AMD EPYC).", "Together these used 21 vCPU-minutes."]}}